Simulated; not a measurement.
{"formula": "BaSm2Ti4O12", "space_group": "Pm", "property": "relaxed structure and ground state", "method": {"name": "PBE+D3", "program": "Our DFT code and perhaps", "in_general": "The crystal is relaxed with density functional theory in our DFT code, a plane-wave PAW code, using PBE+D3, with spin. That is PBE, a GGA functional, with the D3(BJ) correction for dispersion forces. DFT starts from a learned potential's guess (PET-MAD or PET-OMat) where that lies near the starting structure, and from the starting structure too where the guess goes far. A few collinear magnetic orders are tried wherever a moment survives, and the relaxation keeps the starting symmetry unless such an order lowers it. All this is at 0 K, for perfectly ordered crystals, without zero-point energy, spin–orbit coupling or a Hubbard U.", "caveats": ["Sm's empty 4f level may really lie below the conduction band, and narrow the gap.", "Holding 4f in the core can leave false steps in formation energy against La and Lu, which keep it in the valence. We haven't measured them in PBE+D3. A frozen 4f shell overstates the lanthanides' contraction. In our r²SCAN tests against measured cells, insulators' volumes were typically 2% too large with Pr or Nd and 1 to 2% too small with Dy to Tm, against 0.5% too large with Y, La or Lu.", "The real crystal is orthorhombic, with some Ba and some vacancies on the Sm sites at random. This is an ordered model of it.", "Our PAW files hold the 4f electrons of Sm in the core, as those of a trivalent ion, so its 4f moments and levels are left out unless a method treats that shell by name."]}, "notes": ["Sm is calculated as trivalent, with its 4f electrons held in the core, so their moment and levels are left out. Its PAW file is pslibrary's, regenerated by Quantum ESPRESSO 7.5's atomic code with an added f projector that was set by agreement with VASP."], "values": {"volume_Å3_per_atom": 12.22, "density_g_per_cm3": 5.88, "formation_energy_eV_per_atom": -3.264, "band_gap_eV": 2.33, "least_direct_gap_eV": 2.33, "magnetic_order_without_4f_moments": "none"}, "structure": {"cell": {"a": 12.19, "b": 7.622, "c": 22.491, "beta": 90.36}, "sites": [["Ba", "1a", 0.0014, 0, -0.0007], ["Ba", "1a", 0.1029, 0, 0.2689], ["Ba", "1a", 0.299, 0, 0.6433], ["Ba", "1a", 0.6155, 0, 0.1526], ["Ba", "1a", 0.8032, 0, 0.7596], ["Ba", "1b", 0.1158, 0.5, 0.2548], ["Ba", "1b", 0.3045, 0.5, 0.632], ["Ba", "1b", 0.5989, 0.5, 0.1361], ["Ba", "1b", 0.7987, 0.5, 0.7491], ["Sm", "1a", 0.1157, 0, 0.8239], ["Sm", "1a", 0.2024, 0, 0.4544], ["Sm", "1a", 0.3007, 0, 0.0733], ["Sm", "1a", 0.4002, 0, 0.9057], ["Sm", "1a", 0.5146, 0, 0.4048], ["Sm", "1a", 0.6016, 0, 0.5705], ["Sm", "1a", 0.7097, 0, 0.9567], ["Sm", "1a", 0.7862, 0, 0.3216], ["Sm", "1a", 0.9, 0, 0.4996], ["Sm", "1b", 0.0137, 0.5, 0.9948], ["Sm", "1b", 0.102, 0.5, 0.8253], ["Sm", "1b", 0.2095, 0.5, 0.4404], ["Sm", "1b", 0.2875, 0.5, 0.0767], ["Sm", "1b", 0.407, 0.5, 0.8943], ["Sm", "1b", 0.6131, 0.5, 0.5743], ["Sm", "1b", 0.7069, 0.5, 0.9425], ["Sm", "1b", 0.7962, 0.5, 0.3257], ["Sm", "1b", 0.8961, 0.5, 0.4901], ["Ti", "2c", 0.0008, 0.2493, 0.3852], ["Ti", "2c", 0.0428, 0.2495, 0.7079], ["Ti", "2c", 0.0836, 0.2508, 0.1176], ["Ti", "2c", 0.1048, 0.2552, 0.554], ["Ti", "2c", 0.2061, 0.2493, 0.9459], ["Ti", "2c", 0.308, 0.2483, 0.3434], ["Ti", "2c", 0.3198, 0.2457, 0.7829], ["Ti", "2c", 0.3612, 0.2482, 0.1904], ["Ti", "2c", 0.4056, 0.2568, 0.5102], ["Ti", "2c", 0.5045, 0.252, 0.0123], ["Ti", "2c", 0.5434, 0.249, 0.6879], ["Ti", "2c", 0.5803, 0.2545, 0.2876], ["Ti", "2c", 0.6048, 0.243, 0.8416], ["Ti", "2c", 0.6945, 0.2607, 0.4488], ["Ti", "2c", 0.803, 0.2563, 0.0588], ["Ti", "2c", 0.8201, 0.254, 0.6112], ["Ti", "2c", 0.8613, 0.253, 0.2119], ["Ti", "2c", 0.9035, 0.2499, 0.8818], ["O", "1a", 0.0304, 0, 0.4012], ["O", "1a", 0.0417, 0, 0.7274], ["O", "1a", 0.1014, 0, 0.0983], ["O", "1a", 0.0758, 0, 0.5392], ["O", "1a", 0.2296, 0, 0.97], ["O", "1a", 0.2665, 0, 0.3503], ["O", "1a", 0.2948, 0, 0.7705], ["O", "1a", 0.3903, 0, 0.1685], ["O", "1a", 0.4366, 0, 0.5012], ["O", "1a", 0.4612, 0, 1.0069], ["O", "1a", 0.5164, 0, 0.6731], ["O", "1a", 0.6121, 0, 0.274], ["O", "1a", 0.6414, 0, 0.8436], ["O", "1a", 0.6815, 0, 0.4716], ["O", "1a", 0.815, 0, 0.0525], ["O", "1a", 0.8034, 0, 0.5886], ["O", "1a", 0.8565, 0, 0.2221], ["O", "1a", 0.8721, 0, 0.8895], ["O", "1b", 0.0197, 0.5, 0.7231], ["O", "1b", 0.1122, 0.5, 0.1246], ["O", "1b", 0.135, 0.5, 0.5546], ["O", "1b", 0.1904, 0.5, 0.9232], ["O", "1b", 0.3133, 0.5, 0.3471], ["O", "1b", 0.3053, 0.5, 0.807], ["O", "1b", 0.3573, 0.5, 0.1753], ["O", "1b", 0.3645, 0.5, 0.5096], ["O", "1b", 0.5361, 0.5, -0.0048], ["O", "1b", 0.5435, 0.5, 0.6712], ["O", "1b", 0.5986, 0.5, 0.3037], ["O", "1b", 0.5808, 0.5, 0.8565], ["O", "1b", 0.7302, 0.5, 0.4268], ["O", "1b", 0.7659, 0.5, 0.0488], ["O", "1b", 0.7924, 0.5, 0.6247], ["O", "1b", 0.8927, 0.5, 0.2303], ["O", "1b", 0.9397, 0.5, 0.896], ["O", "1b", 0.9588, 0.5, 0.3897], ["O", "2c", 0.0198, 0.2294, 0.1898], ["O", "2c", 0.0551, 0.2165, 0.9164], ["O", "2c", 0.075, 0.2884, 0.4685], ["O", "2c", 0.1254, 0.2436, 0.6417], ["O", "2c", 0.1418, 0.2945, 0.3556], ["O", "2c", 0.1587, 0.3048, 0.0246], ["O", "2c", 0.162, 0.2689, 0.7658], ["O", "2c", 0.2431, 0.2336, 0.1321], ["O", "2c", 0.2519, 0.1858, 0.8676], ["O", "2c", 0.2551, 0.1964, 0.5411], ["O", "2c", 0.2768, 0.2385, 0.2554], ["O", "2c", 0.3218, 0.2348, 0.4301], ["O", "2c", 0.3624, 0.2881, 0.9644], ["O", "2c", 0.387, 0.2741, 0.7107], ["O", "2c", 0.4356, 0.2812, 0.0832], ["O", "2c", 0.4479, 0.223, 0.8334], ["O", "2c", 0.4556, 0.2008, 0.3324], ["O", "2c", 0.4663, 0.2597, 0.5862], ["O", "2c", 0.5155, 0.2712, 0.2119], ["O", "2c", 0.5459, 0.2878, 0.4722], ["O", "2c", 0.5788, 0.2128, 0.9283], ["O", "2c", 0.6267, 0.2521, 0.7554], ["O", "2c", 0.6457, 0.2032, 0.0422], ["O", "2c", 0.6603, 0.1933, 0.3696], ["O", "2c", 0.6626, 0.2279, 0.6334], ["O", "2c", 0.7399, 0.2708, 0.2635], ["O", "2c", 0.7429, 0.3104, 0.5287], ["O", "2c", 0.7576, 0.3063, 0.8565], ["O", "2c", 0.7789, 0.2648, 0.1436], ["O", "2c", 0.8308, 0.2648, 0.9693], ["O", "2c", 0.8579, 0.2145, 0.4314], ["O", "2c", 0.8881, 0.2272, 0.6845], ["O", "2c", 0.9319, 0.2222, 0.3125], ["O", "2c", 0.9439, 0.2777, 0.5621], ["O", "2c", 0.9584, 0.2916, 0.0672], ["O", "2c", 0.9604, 0.2458, 0.8071]], "relaxed_in": "PBE+D3", "starting_structure": "a guess, made by putting Sm into the structure of BaNd2Ti4O12 from the Crystallography Open Database", "before_relaxation": {"space_group": "Pm", "cell": {"a": 12.166, "b": 7.673, "c": 22.281, "beta": 90}, "sites": [["Ba", "1a", 0, 0, 0], ["Ba", "1a", 0.108, 0, 0.2588], ["Ba", "1a", 0.291, 0, 0.6445], ["Ba", "1a", 0.615, 0, 0.1445], ["Ba", "1a", 0.798, 0, 0.7588], ["Ba", "1b", 0.115, 0.5, 0.2521], ["Ba", "1b", 0.298, 0.5, 0.6378], ["Ba", "1b", 0.608, 0.5, 0.1378], ["Ba", "1b", 0.791, 0.5, 0.7521], ["Sm", "1a", 0.11, 0, 0.8262], ["Sm", "1a", 0.201, 0, 0.4522], ["Sm", "1a", 0.297, 0, 0.0684], ["Sm", "1a", 0.402, 0, 0.901], ["Sm", "1a", 0.504, 0, 0.401], ["Sm", "1a", 0.609, 0, 0.5684], ["Sm", "1a", 0.705, 0, 0.9522], ["Sm", "1a", 0.796, 0, 0.3262], ["Sm", "1a", 0.906, 0, 0.5], ["Sm", "1b", 0.004, 0.5, 0.9956], ["Sm", "1b", 0.109, 0.5, 0.8282], ["Sm", "1b", 0.205, 0.5, 0.4444], ["Sm", "1b", 0.296, 0.5, 0.0704], ["Sm", "1b", 0.406, 0.5, 0.8966], ["Sm", "1b", 0.61, 0.5, 0.5704], ["Sm", "1b", 0.701, 0.5, 0.9444], ["Sm", "1b", 0.797, 0.5, 0.3282], ["Sm", "1b", 0.902, 0.5, 0.4956], ["Ti", "2c", 0.004, 0.265, 0.3826], ["Ti", "2c", 0.0379, 0.252, 0.7091], ["Ti", "2c", 0.088, 0.263, 0.1119], ["Ti", "2c", 0.103, 0.259, 0.5574], ["Ti", "2c", 0.203, 0.25, 0.9483], ["Ti", "2c", 0.303, 0.241, 0.3392], ["Ti", "2c", 0.318, 0.237, 0.7847], ["Ti", "2c", 0.3681, 0.248, 0.1875], ["Ti", "2c", 0.402, 0.235, 0.514], ["Ti", "2c", 0.504, 0.235, 0.014], ["Ti", "2c", 0.5379, 0.248, 0.6875], ["Ti", "2c", 0.588, 0.237, 0.2847], ["Ti", "2c", 0.603, 0.241, 0.8392], ["Ti", "2c", 0.703, 0.25, 0.4483], ["Ti", "2c", 0.803, 0.259, 0.0574], ["Ti", "2c", 0.818, 0.263, 0.6119], ["Ti", "2c", 0.8681, 0.252, 0.2091], ["Ti", "2c", 0.902, 0.265, 0.8826], ["O", "1a", 0.03, 0, 0.3713], ["O", "1a", 0.047, 0, 0.7303], ["O", "1a", 0.079, 0, 0.1013], ["O", "1a", 0.104, 0, 0.5483], ["O", "1a", 0.225, 0, 0.9703], ["O", "1a", 0.272, 0, 0.3413], ["O", "1a", 0.287, 0, 0.7773], ["O", "1a", 0.402, 0, 0.1603], ["O", "1a", 0.421, 0, 0.4913], ["O", "1a", 0.485, 0, 0.9913], ["O", "1a", 0.504, 0, 0.6603], ["O", "1a", 0.619, 0, 0.2773], ["O", "1a", 0.634, 0, 0.8413], ["O", "1a", 0.681, 0, 0.4703], ["O", "1a", 0.802, 0, 0.0483], ["O", "1a", 0.827, 0, 0.6013], ["O", "1a", 0.859, 0, 0.2303], ["O", "1a", 0.876, 0, 0.8713], ["O", "1b", 0.004, 0.5, 0.7363], ["O", "1b", 0.119, 0.5, 0.1193], ["O", "1b", 0.134, 0.5, 0.5553], ["O", "1b", 0.181, 0.5, 0.9263], ["O", "1b", 0.302, 0.5, 0.3483], ["O", "1b", 0.327, 0.5, 0.7953], ["O", "1b", 0.359, 0.5, 0.1663], ["O", "1b", 0.376, 0.5, 0.5253], ["O", "1b", 0.53, 0.5, 0.0253], ["O", "1b", 0.547, 0.5, 0.6663], ["O", "1b", 0.579, 0.5, 0.2953], ["O", "1b", 0.604, 0.5, 0.8483], ["O", "1b", 0.725, 0.5, 0.4263], ["O", "1b", 0.772, 0.5, 0.0553], ["O", "1b", 0.787, 0.5, 0.6193], ["O", "1b", 0.902, 0.5, 0.2363], ["O", "1b", 0.921, 0.5, 0.9053], ["O", "1b", 0.985, 0.5, 0.4053], ["O", "2c", 0.032, 0.237, 0.1903], ["O", "2c", 0.055, 0.214, 0.9223], ["O", "2c", 0.072, 0.252, 0.4703], ["O", "2c", 0.119, 0.214, 0.6493], ["O", "2c", 0.145, 0.28, 0.3553], ["O", "2c", 0.146, 0.32, 0.0213], ["O", "2c", 0.163, 0.287, 0.7653], ["O", "2c", 0.243, 0.213, 0.1313], ["O", "2c", 0.26, 0.18, 0.8753], ["O", "2c", 0.261, 0.22, 0.5413], ["O", "2c", 0.287, 0.286, 0.2473], ["O", "2c", 0.334, 0.248, 0.4263], ["O", "2c", 0.351, 0.286, 0.9743], ["O", "2c", 0.374, 0.263, 0.7063], ["O", "2c", 0.439, 0.249, 0.0873], ["O", "2c", 0.452, 0.244, 0.8263], ["O", "2c", 0.454, 0.244, 0.3263], ["O", "2c", 0.467, 0.249, 0.5873], ["O", "2c", 0.532, 0.263, 0.2063], ["O", "2c", 0.555, 0.286, 0.4743], ["O", "2c", 0.572, 0.248, 0.9263], ["O", "2c", 0.619, 0.286, 0.7473], ["O", "2c", 0.645, 0.22, 0.0413], ["O", "2c", 0.646, 0.18, 0.3753], ["O", "2c", 0.663, 0.213, 0.6313], ["O", "2c", 0.743, 0.287, 0.2653], ["O", "2c", 0.76, 0.32, 0.5213], ["O", "2c", 0.761, 0.28, 0.8553], ["O", "2c", 0.787, 0.214, 0.1493], ["O", "2c", 0.834, 0.252, 0.9703], ["O", "2c", 0.851, 0.214, 0.4223], ["O", "2c", 0.874, 0.237, 0.6903], ["O", "2c", 0.939, 0.251, 0.3093], ["O", "2c", 0.952, 0.256, 0.5703], ["O", "2c", 0.954, 0.256, 0.0703], ["O", "2c", 0.967, 0.251, 0.8093]]}}, "notes_on_the_results": {"notes": ["Relaxed BaSm₂Ti₄O₁₂: space group Pm, 171 atoms in the primitive cell, 12.22 Å³ per atom, 5.88 g/cm³", "Neighbours: Ba1 has 12 O at 2.53 to 3.06 Å [distorted BaO₁₂ cuboctahedron]. Ba2 and Ba7 have 11 O at 2.66 to 3.18 Å. Ba3 and Ba9 have 10 O at 2.73 to 3.12 Å [more O from 3.56 Å]. Ba4 has 12 O (8 at 2.73 to 2.95 and 4 at 3.32 to 3.43 Å) [2 more O at 3.57 Å]. Ba5, Ba6 and Ba8 have 11 O at 2.64 to 3.35 Å [more O from 3.45 Å]. Sm1, Sm4 and Sm18 have 10 O at 2.35 to 2.76 Å [more O from 3.24 Å]. Sm2, Sm7 and Sm12 have 9 O at 2.36 to 2.73 Å [more O from 3.04 Å]. Sm3, Sm11 and Sm17 have 10 O (8 at 2.33 to 2.71 and 2 at 3.03 to 3.09 Å) [more O from 3.16 Å]. Sm5 and Sm16 have 10 O at 2.34 to 3.03 Å [2 more O at 3.18 to 3.27 Å]. Sm6, Sm9 and Sm14 have 8 O at 2.29 to 2.75 Å [more O from 3.08 Å]. Sm8, Sm13 and Sm15 have 10 O (8 at 2.34 to 2.58 and 2 at 2.92 to 3.14 Å) [more O from 3.35 Å]. Sm10 has 10 O (5 at 2.38 to 2.40 and 5 at 2.70 to 2.92 Å) [1 more O at 3.15 Å]. Ti1, Ti4 to Ti7, Ti9, Ti10, Ti12 to Ti16 and Ti18 have 6 O at 1.82 to 2.17 Å [TiO₆ octahedron, uneven bonds, angles 77 to 105°]. Ti2, Ti3 and Ti17 have 6 O (5 at 1.80 to 2.01 and 1 at 2.32 to 2.45 Å) [TiO₆ octahedron, uneven bonds, angles 73 to 109°]. Ti8 and Ti11 have 6 O (5 at 1.79 to 1.99 and 1 at 2.47 to 2.59 Å). O1 and O27 have 2 Ti at 1.97 Å (148 to 150° apart), 2 Sm (1 at 2.40 to 2.41 and 1 at 2.73 to 2.75 Å) and 1 Ba at 3.11 to 3.26 Å. O2, O6 to O8, O11, O12, O19, O20, O26, O32 to O34 and O71 have 2 Ti at 1.92 to 2.00 Å (144 to 157° apart), 1 Sm at 2.35 to 2.54 Å and 1 Ba at 2.70 to 3.00 Å. O3, O13, O15 and O21 have 2 Ti at 1.90 to 1.97 Å (151 to 168° apart), 1 Sm at 2.50 to 2.73 Å and 1 Ba at 2.53 to 2.74 Å. O4, O9, O10, O16, O24, O30, O31, O36, O43 to O45, O52, O61 to O63 and O70 have 2 Ti at 1.88 to 2.13 Å (Ti–O–Ti 140 to 156°) and 2 Sm at 2.29 to 2.60 Å. O5 has 2 Ti at 2.00 Å (144° apart), 2 Sm at 2.47 and 2.54 Å and 1 Ba at 2.86 Å. O14 and O22 have 2 Ti at 1.99 to 2.06 Å (148 to 150° apart) and 3 Sm at 2.43 to 2.73 Å. O17, O18 and O59 have 2 Ti at 1.88 to 1.99 Å (155 to 166° apart), 1 Sm at 2.40 to 2.59 Å and 2 Ba at 2.92 to 3.32 Å. O23, O25 and O28 have 2 Ti at 1.92 to 1.95 Å (158 to 174° apart), 1 Sm at 2.34 to 2.46 Å and 1 Ba at 3.04 to 3.17 Å. O29 and O53 have 2 Ti at 1.85 to 1.92 Å (145 to 154° apart) and 1 Sm at 2.34 to 2.46 Å. O35 and O48 have 2 Ti at 1.96 to 2.07 Å (148 to 154° apart) and 3 Sm (2 at 2.37 to 2.55 and 1 at 3.01 to 3.03 Å). O37, O40, O50, O55, O58, O65 and O68 have 2 Ti at 1.80 to 2.01 Å (128 to 139° apart) and 2 Ba at 2.64 to 2.94 Å. O38 has 2 Ti at 1.97 and 2.02 Å (165° apart), 1 Ba at 2.58 Å and 3 Sm (1 at 2.76, 1 at 2.84 and 1 at 3.03 Å). O39 and O57 have 2 Ti at 1.97 to 2.12 Å (158° apart) and 3 Sm (1 at 2.36 to 2.39 and 2 at 2.71 to 2.76 Å). O41 has 2 Ti at 1.88 and 2.08 Å (156° apart), 1 Sm at 2.60 Å and 2 Ba at 2.77 and 3.01 Å. O42 has 2 Ti at 1.91 and 2.32 Å, 3 Sm (1 at 2.40, 1 at 2.46 and 1 at 3.09 Å) and 1 Ba at 3.06 Å. O46 and O64 have 2 Ti at 1.91 to 2.02 Å (151 to 152° apart), 1 Sm at 2.51 to 2.54 Å and 2 Ba (1 at 2.79 to 2.88 and 1 at 3.14 to 3.24 Å). O47 has 2 Ti at 1.79 and 2.02 Å (134° apart) and 2 Ba at 2.80 and 2.81 Å. O49 and O67 have 2 Ti at 1.97 to 2.06 Å (154 to 155° apart) and 3 Sm (1 at 2.30 to 2.32, 1 at 2.59 to 2.61 and 1 at 3.08 to 3.14 Å). O51 and O69 have 2 Ti (1 at 1.82 to 1.85 and 1 at 2.43 to 2.59 Å), 2 Sm at 2.46 to 2.71 Å and 2 Ba (1 at 2.85 to 2.86 and 1 at 3.35 to 3.43 Å). O54 and O72 have 2 Ti (1 at 1.82 to 1.86 and 1 at 2.45 to 2.47 Å), 2 Sm at 2.58 to 2.69 Å and 2 Ba at 2.88 to 3.12 Å. O56 has 2 Ti at 1.90 and 1.93 Å (163° apart) and 2 Sm at 2.69 and 2.92 Å. O60 has 2 Ti at 1.90 and 2.13 Å (148° apart) and 3 Sm (1 at 2.39, 1 at 2.44 and 1 at 3.03 Å). O66 has 2 Ti at 2.04 and 2.17 Å (165° apart), 3 Sm (1 at 2.42, 1 at 2.52 and 1 at 2.92 Å) and 1 Ba at 2.97 Å. The shortest Sm–Ti distance is 3.12 Å, Ba–Ti 3.36 Å, Ti–Ti 3.44 Å, Ba–Sm 3.68 Å, Sm–Sm 3.80 Å and Ba–Ba 3.82 Å.", "DFT ends in this structure both from the starting structure and from a learned potential's guess.", "Formation energy: −3.264 eV per atom, from bcc Ba (space group Im-3m), rhombohedral Sm (space group R-3m), ω-Ti (space group P6/mmm; PBE+D3 puts this form 15 meV per atom lower than hcp Ti) and O₂ molecules.", "Holding 4f in the core can leave false steps in formation energy against La and Lu, which keep it in the valence. We haven't measured them in PBE+D3. A frozen 4f shell overstates the lanthanides' contraction. In our r²SCAN tests against measured cells, insulators' volumes were typically 2% too large with Pr or Nd and 1 to 2% too small with Dy to Tm, against 0.5% too large with Y, La or Lu. Sm's empty 4f level may really lie below the conduction band, and narrow the gap.", "Magnetism: no moments survive from a start with parallel spins. Sm's 4f moment is left out, since its 4f electrons are held in the core.", "Band gap (PBE+D3): 2.33 eV, direct, at Γ."]}, "run_times": {"this_calculation": ["The learned potential PET-OMat, first guess at the structure, which DFT may not use (171 atoms): 76 s on 4 vCPUs (AMD EPYC).", "Our DFT code, PBE+D3 single point, 3 runs (171 atoms): from 14 min to 18 min (both of those: 6 k-points, spin-polarised) on 16 vCPUs (Intel Xeon), summing to 45 min.", "Our DFT code, PBE+D3 relaxation, 2 runs (171 atoms): 2.0 h (8 k-points, spin-polarised, 11 steps) and 2.4 h (6 k-points, 16 steps) on 16 vCPUs.", "Our DFT code, PBE+D3 relaxation, unfinished (171 atoms, 8 k-points, spin-polarised): 5.0 h on 16 vCPUs (Intel Xeon).", "Our DFT code, PBE+D3 single point with band energies, 2 runs (171 atoms, 6 k-points): 9.4 min (bands at 11 k-points) and 47 min (bands at 42 k-points) on 16 vCPUs.", "s-dftd3, D3 dispersion energies at several volumes (171 atoms): 1 s on 4 vCPUs (AMD EPYC).", "Together these used 178 vCPU-hours."]}}